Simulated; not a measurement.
{"formula": "Eu3Ag2", "space_group": "P4/mbm", "property": "magnetic ordering temperature, exchange couplings and magnons", "method": {"name": "r²SCAN+U (U = 5.4 eV on Eu) linear response, with a classical Monte Carlo", "program": "The DFT code and UppASD 6.0.2"}, "notes": ["These values belong to the calculated collinear order, which may well not be the real one, and another order would have others.", "The spins are turned slightly, with all the electrons free to relax, and the energy is mapped on E = −Σ J e·e over pairs of unit vectors, so a positive J favours parallel spins.", "The model leaves out anisotropy, which can hold a collinear order against a small gain.", "The Curie–Weiss temperature is much rougher than an ordering temperature, and can have the wrong sign where couplings compete.", "A coupling's neighbours are the number of such pairs that an atom of its first site has, on average.", "An element's sites are numbered as they come in the structure.", "The remaining notes are on the crystal's structure and ground state.", "r²SCAN puts Eu's filled 4f levels too high, which narrows the gap of a compound of divalent Eu or closes it, and its volume can be 5% too small.", "r²SCAN can choose the wrong magnetic order in a metal."], "caution": "Some of these results are doubtful; see the notes after them.", "structure": {"cell": {"a": 8.396, "c": 4.357}, "sites": [["Eu", "2a", 0, 0, 0], ["Eu", "4h", 0.1662, 0.6662, 0.5], ["Ag", "4g", 0.377, 0.877, 0]], "relaxed_in": "r²SCAN", "starting_structure": "a measured one from the Crystallography Open Database"}, "values": {"curie_temperature_K": null, "mean_field_temperature_K": null, "curie_weiss_temperature_K": 107, "model_keeps_the_order": false, "magnon_bandwidth_meV": null, "mean_spins_with_what_they_induce_μB": {"Eu1": 7.63, "Eu2": 7.41}, "chief_couplings": [{"pair": "Eu1–Eu2", "distance_Å": 3.81, "neighbours": 8, "J_meV": 8.5}, {"pair": "Eu1–Eu2", "distance_Å": 7.25, "neighbours": 8, "J_meV": -2.8}, {"pair": "Eu2–Eu2", "distance_Å": 3.95, "neighbours": 1, "J_meV": -1.6}, {"pair": "Eu2–Eu2", "distance_Å": 4.43, "neighbours": 4, "J_meV": 2.7}, {"pair": "Eu2–Eu2", "distance_Å": 6.21, "neighbours": 8, "J_meV": -1.1}, {"pair": "Eu2–Eu2", "distance_Å": 6.26, "neighbours": 2, "J_meV": -3.9}, {"pair": "Eu1–Eu1", "distance_Å": 4.36, "neighbours": 2, "J_meV": 13.7}, {"pair": "Eu1–Eu1", "distance_Å": 5.94, "neighbours": 4, "J_meV": -5.5}]}, "ground_state": {"method": "r²SCAN", "program": "dft", "energy_above_hull_meV_per_atom": 2, "magnetic_order": "ferromagnetic"}, "notes_on_the_results": {"notes": ["Europium's couplings are weak, so they can be sensitive to the PAW data, to the U, and to the orbitals on which that acts, which here are orthogonalised pseudo-atomic ones.", "In this calculation it is a metal. The moment on Ag (0.13 μB) counts as induced, and not as a spin. Induced moments are by Hirshfeld's partitioning.", "All of one atom's couplings add up to: Eu1 +57.1, Eu2 +11.9 meV. The model fades them out between 12 and 24 Å, and each sum is of the faded ones, though the chief couplings are given whole.", "Cooled in UppASD, the model ends in a spiral with a period of about 16 Å, 16 meV per spin below this order. That gain is 54.5% of the cooled state's energy. In that state the Eu1–Eu2 pairs at 3.81 Å that are parallel in this order have a mean cosine of +0.52, and the Eu1–Eu2 pairs at 7.25 Å that are parallel in this order have a mean cosine of −0.62.", "In a classical Monte Carlo (UppASD) the cooled state orders at 244 K, against 389 K in mean field. Since that state isn't the collinear order that was calculated, neither of its temperatures is given as a value. Couplings from small turns may not hold so far from the calculated order, so they suggest only that turning some spins would lower it.", "The response is on a k-mesh of 324 points, with a smearing of 0.1 eV.", "A metal's distant couplings converge slowly. In our test on 142 metals of up to 16 atoms, by the force theorem, a k-mesh 1.5 times as fine, with the couplings faded out by 36 Å, changed the mean-field temperature by a median 1%. It changed those stiffnesses and magnon speeds that we would give as values by a median 3%, and one in ten by over 14%, and it reversed the order's stability against small turns in 9 of the metals.", "The remaining notes are on the crystal's structure and ground state.", "Learned potentials relaxed some other structures of this formula and put them higher, and DFT didn't calculate them, so one may still be lower."]}, "run_times": {"this_property": ["r²SCAN+U single point (10 atoms, 54 k-points, spin-polarised, light settings): 26 s on 4 vCPUs (AMD EPYC).", "r²SCAN+U single point with exchange couplings (10 atoms, 324 k-points, spin-polarised): 33 min on 16 vCPUs (Intel Xeon).", "UppASD, classical Heisenberg Monte Carlo temperature scan with the model's ground state (6 spins and 3,374 couplings per cell, supercells of some thousands of spins): 10 min on 4 vCPUs (AMD EPYC).", "Together these used 9.5 vCPU-hours."]}}